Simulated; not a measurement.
{"formula": "BaLa2Ti3O10", "space_group": "P2_1/m", "property": "electric field gradients and quadrupole couplings", "method": {"name": "r²SCAN", "program": "dft", "known_error": "In our tests on 74 crystals, 83 quadrupole couplings of various elements lay typically 10% from the measured ones, and within 25% four times in five, though small ones can be far off."}, "notes": ["The gradients are for atoms at rest. Vzz is the tensor's principal value of largest size. A coupling is the size of eQVzz/h, for the isotope's tabulated quadrupole moment Q (Stone, IAEA, INDC(NDS)-0833, 2021). A site's number counts its element's sites in the structure's order.", "The remaining notes are on the crystal's structure and ground state.", "The gap in r²SCAN is typically 20 to 30% too narrow, by our tests."], "caution": "Some of these results are doubtful; see the notes after them.", "values": {"sites": {"Ba1": {"Vzz_1e21_V_per_m2": -16.0, "asymmetry": 0.5, "isotope": "137Ba", "quadrupole_coupling_size_MHz": 91.4, "highest_NQR_line_MHz": 47.6}, "Ba2": {"Vzz_1e21_V_per_m2": -19.9, "asymmetry": 0.18, "isotope": "137Ba", "quadrupole_coupling_size_MHz": 113, "highest_NQR_line_MHz": 57.1}, "La1": {"Vzz_1e21_V_per_m2": 10.8, "asymmetry": 0.29, "Vzz_axis": "along b", "isotope": "139La", "quadrupole_coupling_size_MHz": 53.7, "highest_NQR_line_MHz": 11.4}, "La2": {"Vzz_1e21_V_per_m2": -2.52, "asymmetry": 0.26, "Vzz_axis": "at 85° to its shortest bond (to O)", "isotope": "139La", "quadrupole_coupling_size_MHz": 12.6, "highest_NQR_line_MHz": 2.68}, "La3": {"Vzz_1e21_V_per_m2": -9.4, "asymmetry": 0.58, "Vzz_axis": "at 46° to its shortest bond (to O)", "isotope": "139La", "quadrupole_coupling_size_MHz": 46.8, "highest_NQR_line_MHz": 9.68}, "La4": {"Vzz_1e21_V_per_m2": 5.8, "asymmetry": 0.47, "Vzz_axis": "towards a neighbouring O", "isotope": "139La", "quadrupole_coupling_size_MHz": 28.9, "highest_NQR_line_MHz": 6.05}, "Ti1": {"Vzz_1e21_V_per_m2": -4.75, "asymmetry": 0.3, "isotope": "49Ti", "quadrupole_coupling_size_MHz": 28.4, "highest_NQR_line_MHz": 6.02}, "Ti2": {"Vzz_1e21_V_per_m2": -4.11, "asymmetry": 0.17, "isotope": "49Ti", "quadrupole_coupling_size_MHz": 24.5, "highest_NQR_line_MHz": 5.24}, "Ti3": {"Vzz_1e21_V_per_m2": -2.03, "asymmetry": 0.16, "isotope": "49Ti", "quadrupole_coupling_size_MHz": 12.1, "highest_NQR_line_MHz": 2.59}, "Ti4": {"Vzz_1e21_V_per_m2": -1.43, "asymmetry": 0.25, "isotope": "49Ti", "quadrupole_coupling_size_MHz": 8.54, "highest_NQR_line_MHz": 1.82}, "O1": {"Vzz_1e21_V_per_m2": 1.07, "asymmetry": 0.41, "isotope": "17O", "quadrupole_coupling_size_MHz": 0.664, "highest_NQR_line_MHz": 0.193}, "O2": {"Vzz_1e21_V_per_m2": 1.92, "asymmetry": 0.25, "isotope": "17O", "quadrupole_coupling_size_MHz": 1.19, "highest_NQR_line_MHz": 0.352}, "O3": {"Vzz_1e21_V_per_m2": 2.37, "asymmetry": 0.23, "isotope": "17O", "quadrupole_coupling_size_MHz": 1.47, "highest_NQR_line_MHz": 0.436}, "O4": {"Vzz_1e21_V_per_m2": -1.72, "asymmetry": 0.56, "isotope": "17O", "quadrupole_coupling_size_MHz": 1.07, "highest_NQR_line_MHz": 0.303}, "O5": {"Vzz_1e21_V_per_m2": 1.58, "asymmetry": 0.1, "isotope": "17O", "quadrupole_coupling_size_MHz": 0.981, "highest_NQR_line_MHz": 0.294}, "O6": {"Vzz_1e21_V_per_m2": 2.36, "asymmetry": 0.42, "isotope": "17O", "quadrupole_coupling_size_MHz": 1.46, "highest_NQR_line_MHz": 0.425}, "O7": {"Vzz_1e21_V_per_m2": -0.77, "asymmetry": 0.41, "isotope": "17O", "quadrupole_coupling_size_MHz": 0.474, "highest_NQR_line_MHz": 0.138}, "O8": {"Vzz_1e21_V_per_m2": -1.17, "asymmetry": 0.11, "isotope": "17O", "quadrupole_coupling_size_MHz": 0.722, "highest_NQR_line_MHz": 0.216}, "O9": {"Vzz_1e21_V_per_m2": 2.51, "asymmetry": 0.36, "isotope": "17O", "quadrupole_coupling_size_MHz": 1.55, "highest_NQR_line_MHz": 0.454}, "O10": {"Vzz_1e21_V_per_m2": 1.44, "asymmetry": 0.24, "isotope": "17O", "quadrupole_coupling_size_MHz": 0.894, "highest_NQR_line_MHz": 0.265}, "O11": {"Vzz_1e21_V_per_m2": 2.48, "asymmetry": 0.26, "isotope": "17O", "quadrupole_coupling_size_MHz": 1.53, "highest_NQR_line_MHz": 0.454}, "O12": {"Vzz_1e21_V_per_m2": -0.94, "asymmetry": 0.03, "isotope": "17O", "quadrupole_coupling_size_MHz": 0.583, "highest_NQR_line_MHz": 0.175}, "O13": {"Vzz_1e21_V_per_m2": 0.38, "asymmetry": 0.95, "isotope": "17O", "quadrupole_coupling_size_MHz": 0.235, "highest_NQR_line_MHz": 0.063}}}, "structure": {"cell": {"a": 7.741, "b": 7.65, "c": 14.549, "beta": 97.55}, "sites": [["Ba", "2e", 0.132, 0.25, 0.5384], ["Ba", "2e", 0.6329, 0.25, 0.521], ["La", "2e", 0.204, 0.25, 0.8488], ["La", "2e", 0.2892, 0.25, 0.1499], ["La", "2e", 0.7144, 0.25, 0.8514], ["La", "2e", 0.7879, 0.25, 0.1527], ["Ti", "2a", 0, 0, 0], ["Ti", "2b", 0.5, 0, 0], ["Ti", "4f", 0.0767, 0.0007, 0.295], ["Ti", "4f", 0.4278, 0.001, 0.707], ["O", "2e", 0.0586, 0.25, 0.0042], ["O", "2e", 0.0636, 0.25, 0.2657], ["O", "2e", 0.4408, 0.25, 0.7489], ["O", "2e", 0.4424, 0.25, 0.9823], ["O", "2e", 0.5775, 0.25, 0.2823], ["O", "2e", 0.9249, 0.25, 0.7328], ["O", "4f", 0.0285, 0.506, 0.1325], ["O", "4f", 0.1098, 0.515, 0.4162], ["O", "4f", 0.182, 0.0093, 0.7318], ["O", "4f", 0.2508, 0.5556, 0.0023], ["O", "4f", 0.3163, 0.0029, 0.2622], ["O", "4f", 0.403, 0.0365, 0.5868], ["O", "4f", 0.4656, 0.5338, 0.8679]], "relaxed_in": "r²SCAN", "starting_structure": "a guess, made by putting other elements into another crystal's structure, and relaxing or resizing it with learned potentials"}, "ground_state": {"method": "r²SCAN", "program": "dft", "energy_above_hull_meV_per_atom": 0, "magnetic_order": "none"}, "notes_on_the_results": {"notes": ["Where the asymmetry is near 1, Vzz's sign and axis say little."]}, "run_times": {"this_property": ["r²SCAN single point with electric field gradients (64 atoms, 48 k-points): 40 s on 16 vCPUs (Intel Xeon)."]}}